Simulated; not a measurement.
{"formula": "Ti7TaN8", "space_group": "Fm-3m", "property": "Raman spectrum", "method": {"name": "harmonic modes at Γ, from force constants by perturbation theory in r²SCAN", "program": "The DFT code, with our own scripts for the modes and their symmetries", "known_error": "In our tests on 8 metals, half of 23 measured Raman lines were met within 2.1%, but three were 13 to 15% off."}, "notes": ["Only a few kinds of bond are examined in naming a mode's motion, so it may also stretch others.", "The lines' areas aren't calculated.", "The k-points can move a metal's low modes far: in our tests a denser mesh raised one by half in one metal, and made a large imaginary one real in another.", "The values leave out spin–orbit coupling."], "caution": "Some of these results are doubtful; see the notes after them.", "structure": {"cell": {"a": 8.513}, "sites": [["Ti", "4a", 0, 0, 0], ["Ti", "24d", 0, 0.25, 0.25], ["Ta", "4b", 0.5, 0.5, 0.5], ["N", "8c", 0.25, 0.25, 0.25], ["N", "24e", 0.2483, 0, 0]], "relaxed_in": "r²SCAN", "starting_structure": "an ordered model of a disordered alloy, made by putting other elements into a structure from the Materials Project or the Crystallography Open Database and relaxing it with the learned potential PET-OMat"}, "values": {"lines_allowed_by_symmetry": 4, "strongest_line_cm-1": null, "strongest_line_percent_of_area": null, "strongest_line_efficiency_1e-9_per_cm_per_sr": null, "total_efficiency_1e-9_per_cm_per_sr": null, "lines": [{"frequency_cm-1": 520, "symmetry": "T2g", "kinetic_energy_and_motion": "N 100%; stretches Ti–N"}, {"frequency_cm-1": 571, "symmetry": "T2g", "kinetic_energy_and_motion": "N 100%; stretches Ti–N"}, {"frequency_cm-1": 590, "symmetry": "Eg", "kinetic_energy_and_motion": "N 100%; stretches Ta–N and Ti–N"}, {"frequency_cm-1": 617, "symmetry": "A1g", "kinetic_energy_and_motion": "N 100%; stretches Ta–N and Ti–N"}], "optical_modes_by_where_symmetry_allows_them": {"Raman": "A1g + Eg + 2T2g", "infrared": "7T1u", "neither Raman nor infrared": "A2u + Eu + T1g + 3T2u"}}, "ground_state": {"method": "r²SCAN", "program": "dft", "energy_above_hull_meV_per_atom": 30, "magnetic_order": "none"}, "notes_on_the_results": {"notes": ["In r²SCAN the crystal has no gap, so any laser would be in resonance.", "A separate calculation of its harmonic spectrum, by frozen waves, found no imaginary mode at its own wavevectors."]}, "run_times": {"this_property": ["r²SCAN DFPT Γ-point phonons with their ground state (16 atoms, 8×8×8 k-mesh): 16 min on 16 vCPUs (AMD EPYC)."]}}